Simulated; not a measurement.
{"formula": "C28H20N2O4", "space_group": "P-1", "property": "orbital make-up of the electronic states", "method": {"name": "r²SCAN+rVV10, with Löwdin's projections of the states", "program": "our DFT code", "known_error": "In our tests on 61 crystals, our DFT code and VASP agreed within 0.05 eV on a centre and 1 point on a share nine times in ten, but another choice of orbitals often changes a share by 10 to 60% of itself, and typically moves a centre by 0.1 eV, or by 0.3 for an early metal's d and 0.7 for a metal's p."}, "notes": ["Our DFT code projects the states on free atoms' orbitals, made orthogonal by Löwdin's method, and our own script averages over energy, so counts and shares are approximate.", "A shell's centre is the mean energy of the middle 80% of its filled states, over all its element's atoms, and its marks are the means around their 10% and 90% points. Its count includes its share of the bonds, so a formally empty shell has one too.", "What a shell has below the lowest energy that is counted, as in the 2s bands of N, O and F, is left out, so its count can be short.", "Energies are from the valence-band top, and states are counted down to −12 eV. A shell may have gaps between its marks, so its centre is a mean and needn't be a level. Weight in a distant band can pull a mark far out, and the centre too.", "The shares of the highest filled and the lowest empty state are means over any states that are degenerate with them. Those within 0.3 eV can differ, since a flatter band nearby can outweigh that state.", "The rest of the states lies in shells that aren't named, such as most elements' outer s, or in no orbital, as between the atoms.", "The remaining notes are on the crystal's structure and ground state.", "In a crystal of molecules, the gap in r²SCAN+rVV10 was typically 35 to 45% narrower than by G₀W₀ in our tests."], "structure": {"cell": {"a": 5.471, "b": 7.958, "c": 13.162, "alpha": 73.22, "beta": 82.24, "gamma": 74.44}, "sites": [["C", "2i", -0.002, 0.0986, 0.114], ["C", "2i", 0.0197, 0.7175, 0.6314], ["C", "2i", 0.0608, 0.5322, 0.676], ["C", "2i", 0.0612, 0.7596, 0.306], ["C", "2i", 0.0751, 0.7133, 0.9286], ["C", "2i", 0.095, 0.5625, 0.3483], ["C", "2i", 0.172, 0.9819, 0.8108], ["C", "2i", 0.1732, 0.1923, 0.4381], ["C", "2i", 0.2355, 0.9904, 0.0797], ["C", "2i", 0.2903, 0.471, 0.4165], ["C", "2i", 0.3064, 0.6124, 0.8977], ["C", "2i", 0.3288, 0.2864, 0.4621], ["C", "2i", 0.4054, 0.8835, 0.7804], ["C", "2i", 0.4729, 0.6977, 0.8242], ["H", "2i", 0.0544, 0.3493, 0.0124], ["H", "2i", 0.1371, 0.7921, 0.6513], ["H", "2i", 0.2119, 0.4613, 0.7293], ["H", "2i", 0.202, 0.0478, 0.4728], ["H", "2i", 0.2795, 0.8437, 0.1119], ["H", "2i", 0.3605, 0.4671, 0.9317], ["H", "2i", 0.3433, 0.3797, 0.1986], ["H", "2i", 0.4089, 0.5484, 0.4323], ["H", "2i", 0.4791, 0.2169, 0.5164], ["H", "2i", 0.5337, 0.9536, 0.7249], ["O", "2i", 0.1166, 0.1686, 0.7679], ["O", "2i", 0.175, 0.8497, 0.3323], ["N", "2i", 0.3937, 0.0634, 0.011]], "relaxed_in": "r²SCAN+rVV10", "starting_structure": "a measured one from the Crystallography Open Database"}, "values": {"filled_shells": {"C 2p": {"electrons_per_atom": 2.7, "centre_eV": -4.96, "lower_mark_eV": -9.7, "upper_mark_eV": -1.2}, "H 1s": {"electrons_per_atom": 0.7, "centre_eV": -5.89, "lower_mark_eV": -9.9, "upper_mark_eV": -3.2}, "O 2p": {"electrons_per_atom": 4.4, "centre_eV": -4.43, "lower_mark_eV": -8.4, "upper_mark_eV": -1.6}, "N 2p": {"electrons_per_atom": 3.3, "centre_eV": -3.64, "lower_mark_eV": -8.3, "upper_mark_eV": -0.2}}, "shares_within_0.3_eV_of_the_valence_band_top_percent": {"N 2p": 49, "C 2p": 36, "H 1s": 5, "O 2p": 1, "the rest": 9}, "shares_within_0.3_eV_of_the_conduction_band_bottom_percent": {"C 2p": 82, "N 2p": 14, "O 2p": 1, "the rest": 3}, "shares_of_the_highest_filled_state_percent": {"C 2p": 74, "N 2p": 23, "O 2p": 1, "the rest": 2}, "shares_of_the_lowest_empty_state_percent": {"C 2p": 83, "N 2p": 12, "O 2p": 1, "the rest": 3}}, "ground_state": {"method": "r²SCAN+rVV10", "program": "our DFT code", "energy_above_hull_meV_per_atom": 243, "magnetic_order": "none"}, "run_times": {"this_property": ["Our DFT code, r²SCAN+rVV10 single point with density of states (54 atoms, 60 k-points, 440-point k-mesh for the density of states): 2.1 min on 16 vCPUs (AMD EPYC)."]}}